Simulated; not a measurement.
{"formula": "Sc3Bi2Se", "space_group": "C2/m", "property": "optical response and colour of a metal", "method": {"name": "r²SCAN+rVV10", "program": "dft", "known_error": "In our tests on 21 metals, its reflectance near 633 nm missed the measured one by 4 percentage points in the median, but by 19 to 28 in copper, TiN and AuAl₂, and in an earlier test by 38 in VN."}, "notes": ["The spectrum is that of independent particles, without local fields or spin–orbit coupling. The free electrons' damping isn't calculated, but taken as 0.1 eV. The transitions between bands are smeared by 0.1 eV, and their lifetimes, which would smooth peaks and dips, are left out.", "A reflectance is a flat surface's at normal incidence, and the colour is that of its mirror reflection in daylight. They and ε are means over polarisations. The film is free-standing and has that mean ε, and the sunlight is AM1.5G. The sphere is far smaller than the wavelength, and a value for a range is a mean over photon energy.", "The lowest plasmon is taken as the first energy at which ε₁ rises through zero with an ε₂ under 2, or under 5 if that zero is sharp. The strongest peak of energy loss can lie far higher. Over 8 eV ε₁ often grazes zero, so the plasmon can be many eV wide, and another zero could have counted. Its energy hasn't been tested against measurement."], "values": {"unscreened_plasma_energy_of_free_electrons_eV": 3.33, "least_unscreened_plasma_energy_over_polarisations_eV": 3.19, "polarisation_of_plasmon_and_onset": "none, as they are those of the mean ε", "lowest_plasmon_eV": 16.14, "interband_onset_eV": null, "reflectance_percent": {"450 nm": 43, "550 nm": 41, "633 nm": 40, "650 nm": 39}, "permittivity_at_633_nm": {"ε1": 7.7, "ε2": 12}, "interband_ε2": {"0.5 eV": 8.4, "0.75 eV": 11, "1 eV": 11, "1.25 eV": 12, "1.5 eV": 13, "2 eV": 12, "3 eV": 12, "5 eV": 8.5}, "colour_CIELAB": {"L*": 70, "a*": -1, "b*": -2, "C*": 2}, "sunlight_absorbed_by_an_opaque_piece_percent": 57, "daylight_through_a_10_nm_film_percent": 32, "width_of_hyperbolic_range_eV": 0.0, "absorption_of_a_small_sphere_in_water_um2_per_um3": {"400 to 700 nm": 14, "700 to 1350 nm": 6.7}, "mean_interband_ε2_from_800_to_2500_nm": 11}, "structure": {"cell": {"a": 7.099, "b": 12.285, "c": 7.141, "beta": 109.36}, "sites": [["Sc", "4i", 0.229, 0, 0.7301], ["Sc", "8j", 0.2472, 0.1733, 0.2599], ["Bi", "2a", 0, 0, 0], ["Bi", "2d", 0, 0.5, 0.5], ["Bi", "4g", 0, 0.3396, 0], ["Se", "4h", 0, 0.1678, 0.5]], "relaxed_in": "r²SCAN+rVV10", "starting_structure": "a calculated one from the Alexandria database"}, "ground_state": {"method": "r²SCAN+rVV10", "program": "dft", "energy_above_hull_meV_per_atom": 41, "magnetic_order": "none"}, "notes_on_the_results": {"notes": ["The free electrons' plasma energy is 3.33 eV (3.4 along b, 3.4 at 3° from a and 3.2 nearly perpendicular to the ab plane). The mean ε₁ first rises through zero at 0.79 eV, but with an ε₂ of 13 that is too damped to count as a plasmon. The lowest zero that is sharp, or has little loss, is the plasmon at 16.14 eV.", "Up to 8 eV, the mean ε₂ of the transitions between bands has a local peak of 14 at 2.5 eV. It is already over 1 at 0.3 eV, the lowest energy that is looked at, so no onset is given. A clear window, in which it stays under 1 just above the plasmon, is looked for only where the plasmon lies under 5 eV.", "At 633 nm, depending on the polarisation, the reflectance runs from 37 to 44%, a contrast of 7 points.", "The absorption of a small sphere of it in water has no strong, clear peak between 0.5 and 5 eV, but rises to 53 μm² per μm³ by 5 eV. The sphere's plasmon needs ε₁ near −3.5 and a small ε₂.", "From 4.19 eV to 5.50 eV, ε₁ is negative for one polarisation and positive for another, and that is the widest of several such stretches. But to count as hyperbolic it has to be larger in size than ε₂ in both, and no such range is 0.05 eV wide. Within that stretch it comes nearest at 5.32 eV, where ε is −1.0 + 7.8i along b and 0.72 + 7.7i nearly perpendicular to the ab plane."]}, "run_times": {"this_property": ["r²SCAN+rVV10 single point with independent-particle optics (12 atoms, 6×6×6 k-mesh, 112 empty bands): 35 min on 16 vCPUs (AMD EPYC)."]}}